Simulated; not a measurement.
{"formula": "Cu10Sn3", "space_group": "P6_3/m", "property": "surface energy and work function", "of": {"face": "(0 0 0 1)", "terminations": ["4 Cu, with Cu at 0.65 Å beneath it as cut", "CuSn3, with 4 Cu at 1.32 Å beneath it as cut"]}, "method": {"name": "r²SCAN on a slab", "program": "dft", "known_error": "In our r²SCAN tests, work functions were 0.2 eV too low on average and up to 0.7 (37 faces of 16 crystals), and five elements' mean surface energies within 21% of measurement; compounds' are untested."}, "notes": ["The surface stress is rough: in our test on one face of a metal, it went from 0.8 to 1.9 N/m with the mesh and the thickness.", "The cut breaks 39.4 Cu–Sn (2.64 to 2.98 Å) and 17.5 Cu–Cu (2.58 to 2.72 Å) bonds per nm², for the two new faces together.", "The slab's two sides differ, so its energy and stress are their means, and any pair of numbers is in the order of the terminations.", "The slab is bare and stoichiometric. A learned potential (PET-OMat) chose its cut and starting positions, from which r²SCAN relaxed it, with its middle held. A reconstruction may have been missed, and no other thickness was tried.", "The values leave out spin–orbit coupling.", "The remaining notes are on the crystal's structure and ground state.", "A measured crystal that otherwise matches it is reported with a distortion to a lower symmetry, which the calculated one lacks.", "r²SCAN puts grey tin, the reference for Sn, about 0.1 eV per atom too far below white tin, the metal (against the real difference in Mehl et al., arXiv:2010.07168). So a metal's formation energy can be about 0.1 eV too high for each Sn atom, as our fit to measured intermetallics also finds, with a wide scatter. That changes its energy above the hull only where elemental Sn is a competing phase."], "values": {"mean_surface_energy_J_per_m2": 1.21, "work_function_eV": [4.7, 4.82], "mean_tensile_surface_stress_averaged_over_directions_N_per_m": 3.0, "outer_atoms_move_out_from_slab_middle_A": [{"Cu": -0.1}, {"Cu": -0.15, "Sn": 0.12}]}, "structure": {"cell": {"a": 7.267, "c": 7.874}, "sites": [["Cu", "2b", 0, 0, 0], ["Cu", "2c", "1/3", "2/3", 0.25], ["Cu", "4f", "1/3", "2/3", 0.577], ["Cu", "12i", 0.0277, 0.3568, 0.0837], ["Sn", "6h", 0.3177, 0.2952, 0.25]], "relaxed_in": "r²SCAN", "starting_structure": "a calculated one from the Materials Project", "slab": {"atoms": 52, "thickness_A": 15.7, "surface_cell": {"a": 7.27, "b": 7.27, "gamma": 120.0}}}, "ground_state": {"method": "r²SCAN", "program": "dft", "energy_above_hull_meV_per_atom": 31, "magnetic_order": "none"}, "run_times": {"this_property": ["The learned potential PET-OMat, first guess at the structure, which DFT may not use (26 atoms): 11 s on 4 vCPUs (AMD EPYC).", "The learned potential PET-OMat, screening and relaxations of candidate slabs, 3 runs (at most 112 atoms): from 80 s (1 face) to 5.6 min (8 faces) on 16 vCPUs (AMD EPYC), summing to 9.3 min.", "r²SCAN relaxation in a fixed cell, 5 runs (cell with vacuum): from 11 min (52 atoms, 25 k-points, 6 steps) to 76 min (78 atoms, 20 k-points, 4 steps) on 16 vCPUs, summing to 3.1 h.", "r²SCAN single point, 6 runs: from 47 s (26 atoms, 576 k-points) to 9.1 min (52 atoms, 56 k-points, cell with vacuum) on 16 vCPUs, summing to 29 min.", "r²SCAN single point, 2 runs (78 atoms, 48 k-points, cell with vacuum): 20 to 29 min each on 32 vCPUs (Intel Xeon).", "Together these used 86 vCPU-hours.", "These runs were for 5 cuts of its faces together."]}}